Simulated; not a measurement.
{"formula": "InBO3", "space_group": "R-3c", "property": "point defect", "of": {"defect": "N on O's site"}, "method": {"name": "HSE06 supercell at one k-point, with the atoms held where r²SCAN left them after a search in PBEsol, and corrected for its size, with a higher spin's energy counted from its closed shell's by a second code", "program": "VASP 6.6.1, with our DFT code for the band gap and the permittivities, our DFT code for the energy of a higher spin against its closed shell, and pydefect 0.10.1 for the correction", "known_error": "Only two deep acceptors' levels were checked, which were 0.06 and 0.13 eV deeper than measured. None of those checks against measurement had a state whose energy was counted from its closed shell's by a second code, as one is here."}, "notes": ["Charges from +1 to −1 were calculated, in a supercell of 80 atoms whose images lie 9.7 Å apart. There, at one mean-value k-point, away from Γ, VASP relaxed seven defect structures with PBEsol, and then, with r²SCAN, the best at each charge that the defect held. A relaxation stops, often at its first step in the second functional, once it is predicted to gain under 4 meV more in the first or 8 meV in the second, and that gain is counted. One that runs out of steps may have up to 50 meV left. The size correction (after Kumagai and Oba) uses a static permittivity of 9.3 to 9.5 by axis.", "The remaining notes are on the crystal's structure and ground state.", "The gap in r²SCAN is typically 20 to 30% too narrow, by our tests."], "caution": "Some of these results are doubtful; see the notes after them.", "structure": {"cell": {"a": 4.841, "c": 15.511}, "sites": [["In", "6b", 0, 0, 0], ["B", "6a", 0, 0, 0.25], ["O", "18e", 0.2844, 0, 0.25]], "relaxed_in": "r²SCAN", "starting_structure": "a measured one from the Crystallography Open Database"}, "values": {"host_band_gap_eV": 4.7, "stable_charges": null, "transition_levels": [{"charges": "+1/0", "above_valence_band_eV": null, "below_conduction_band_eV": null}, {"charges": "0/-1", "above_valence_band_eV": 2.81, "below_conduction_band_eV": 1.9}]}, "ground_state": {"method": "r²SCAN", "program": "our DFT code", "energy_above_hull_meV_per_atom": 0, "magnetic_order": "none"}, "notes_on_the_results": {"notes": ["VASP then ran HSE06 on three of the defect's structures and on the perfect cell, with the atoms held. Those are the states that were stable in r²SCAN or might become so, and the hybrid hasn't tested any other charge. The valence-band top is the perfect cell's highest level, moved by r²SCAN's step from its k-point to the true top, and the gap of 4.7 eV is HSE06's by our DFT code.", "The level (0/−1) lies 2.81 eV above the valence-band top and 1.90 eV below the conduction-band bottom.", "At a charge of −1, it has 1 B at 1.39 Å and 2 In at 2.07 Å, where O had 1 B at 1.38 Å and 2 In at 2.17 Å. At a charge of 0, with one unpaired electron and 79% of the atoms' spin on one N, it has 1 B at 1.45 Å and 2 In at 2.18 Å, where O had 1 B at 1.38 Å and 2 In at 2.17 Å. At a charge of +1, with two unpaired electrons and 66% of the atoms' spin on one N, it has 1 B at 1.47 Å and 2 In at 2.28 Å, where O had 1 B at 1.38 Å and 2 In at 2.17 Å.", "Where a closed shell's last filled and first empty orbitals lay close in energy and were at least partly localised, our DFT code relaxed it in r²SCAN both without spin and as a triplet. For the charge of +1, where they lay 0.20 eV apart, the triplet was then relaxed in VASP too, and there it lies 0.50 eV lower than the closed shell, and so takes its place. Our DFT code then ran HSE06 on both spins, each held at its own structure in r²SCAN. The higher spin's energy is VASP's for the closed shell plus our DFT code's difference, and its atoms' spins are our DFT code's, by Hirshfeld's partition. In HSE06 the triplet at +1 is 0.76 eV lower than the closed shell, and takes its place. No state with opposed spins and no net moment was sought.", "At a charge of +1, HSE06 leaves a force of 0.9 eV/Å, net of any in the perfect cell, on an atom, so that state might gain up to some tenths of an eV by relaxing.", "Each charge's spin was chosen in PBEsol, unless a triplet was run as above, and at a k-point that splits degenerate levels, so a higher one may be the true one. Only the nearest neighbours are listed, so longer bonds may be left out.", "HSE06 often makes so wide a gap too narrow, by a few tenths of an eV or, in the widest, by over 2 eV, so levels may lie further from one edge or both than is given, and one just inside the true gap may be missed.", "With two or more holes, this defect may have a lower structure than the search found, since the atoms around it can then bond or move in more ways than were tried. So the values that this is likeliest to change aren't given, and the others are for the structures that were found."]}, "run_times": {"this_property": ["Our DFT code, r²SCAN single point (10 atoms, 108 k-points): 4 s on 4 vCPUs (AMD EPYC 9R45).", "Our DFT code, HSE06 single point (10 atoms, 4×4×4 k-mesh): 5 s on 16 vCPUs (AMD EPYC).", "Our DFT code, r²SCAN single point with band energies (10 atoms, 196 k-points, bands at 4 k-points): 6 s on 4 vCPUs (Intel Xeon 6975P-C).", "Our DFT code, r²SCAN DFPT Γ-point phonons, permittivity and Born charges with their ground state (10 atoms, 108 k-points, further k-points of its own for the field's response): 21 s on 4 vCPUs (Intel Xeon 6975P-C).", "pydefect, finite-size charge corrections, 11 runs: 2 to 4 s each on 4 vCPUs, summing to 30 s.", "Our DFT code, r²SCAN relaxation of a supercell's atoms, to compare its spins, 2 runs (80 atoms, 1 k-point): 79 s (2 steps) and 4.6 min (spin-polarised, 4 steps) on 4 vCPUs (Intel Xeon).", "Our DFT code, HSE06 single point of a supercell, to compare its spins, 2 runs (80 atoms, 1 k-point): 2.9 min and 9.9 min (spin-polarised) on 4 vCPUs (Intel Xeon).", "Its runs, timed or not, include those on the perfect crystal, and the semilocal search for the defect's structures."]}}